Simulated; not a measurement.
{"formula": "TlBaMoF6", "space_group": "P-31c", "property": "electric field gradients and quadrupole couplings", "method": {"name": "r²SCAN+U (U = 2.7 eV on Mo)", "program": "dft", "known_error": "In our tests on 74 crystals, none a known magnet or with a U, 83 quadrupole couplings lay typically 10% from the measured ones, but small ones can be far off, and in four salts with nearly degenerate d orbitals Fe's Mössbauer splittings were mostly 1.6 to 3 times too large."}, "notes": ["The gradients are for atoms at rest. Vzz is the tensor's principal value of largest size. A coupling is the size of eQVzz/h, for the isotope's tabulated quadrupole moment Q (Stone, IAEA, INDC(NDS)-0833, 2021).", "Spin–orbit coupling is left out, which can move the gradients at and beside Tl. In our tests it moved some heavy elements' by next to nothing, and Bi's in Bi₂Se₃ by over half.", "We haven't compared a gradient at Tl with measurement, so the known error doesn't cover it.", "The gradients are those of the magnetic state, whose order, uneven filling of the orbitals or slight distortion can give a site a gradient or an asymmetry that the structure's symmetry forbids. Where it makes a site's atoms differ, the largest is given. An NQR line leaves out the hyperfine field of that order, which would split it.", "The remaining notes are on the crystal's structure and ground state.", "The gap in r²SCAN+U may be too narrow, but a U on Mo or W can also open a gap in a crystal that is really a metal.", "r²SCAN+U can choose the wrong magnetic order, or give one to a crystal that really has none."], "caution": "The crystal's structure or ground state is in some doubt; see the notes after the results.", "structure": {"cell": {"a": 6.678, "c": 8.389}, "sites": [["Tl", "2b", 0, 0, 0], ["Ba", "2c", "1/3", "2/3", 0.25], ["Mo", "2d", "2/3", "1/3", 0.25], ["F", "12i", 0.0636, 0.4029, 0.625]], "relaxed_in": "r²SCAN+U (U = 2.7 eV on Mo)", "starting_structure": "a calculated one from the Alexandria database"}, "values": {"sites": {"Tl": {"Vzz_1e21_V_per_m2": 10.8, "asymmetry": 0.0}, "Ba": {"Vzz_1e21_V_per_m2": 13.4, "asymmetry": 0.0, "Vzz_axis": "along c", "isotope": "137Ba", "quadrupole_coupling_size_MHz": 76.7, "highest_NQR_line_MHz": 38.3}, "Mo": {"Vzz_1e21_V_per_m2": 3.59, "asymmetry": 0.0, "isotope": "95Mo", "quadrupole_coupling_size_MHz": 1.91, "highest_NQR_line_MHz": 0.573}, "F": {"Vzz_1e21_V_per_m2": 6.93, "asymmetry": 0.27}}}, "ground_state": {"method": "r²SCAN+U", "program": "dft", "energy_above_hull_meV_per_atom": 56, "magnetic_order": "ferromagnetic", "kind_of_order_is_decided_in_this_method": false}, "notes_on_the_results": {"notes": ["The remaining notes are on the crystal's structure and ground state.", "The magnetic order is undecided, since the lowest states are too close to rank with confidence.", "The gap depends on the order: in r²SCAN+U and on the same k-points, another state, with opposed spins and no net moment, has a gap that is 0.17 eV wider."]}, "run_times": {"this_property": ["r²SCAN+U single point with electric field gradients (18 atoms, 150 k-points, spin-polarised): 45 s on 16 vCPUs (Intel Xeon)."]}}